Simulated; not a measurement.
{"title": "The resistivity that dilute Ga adds to Ir", "method": "Plane-wave PAW DFT in our DFT code, at 570 eV with a Fermi–Dirac smearing of 0.1 eV. In a small cell of 64 sites, r²SCAN relaxed each defect from one or more shaken starts with no symmetry, and the lowest end was searched for lower electronic and magnetic states in each functional but LAK, which is run without spin, and only where r²SCAN finds no moment. A moment that gains under 0.01 eV is dropped. That form, and up to two within 0.2 eV of it, were then relaxed with their symmetry held in a large cell of 216 sites at the crystal's own lattice, which chose between them. The resistivity is that of a lone defect in the infinite metal, to all orders in the large cell's self-consistent potential (on 4×4×4 k-points), and is averaged over its equivalent sites and orientations. One at.% is one defect for each 100 of the crystal's atoms. PBEsol, RPBE and LAK take the same structure, scaled to their own volume of the crystal. It's the cold, dilute limit, with no phonons, clusters or Kondo effect, and with no spin–orbit coupling unless that is named.", "our tests": "In our r²SCAN tests on about ten symmetric defects in six good metals, a denser mesh or a smearing of 0.04 eV changed the resistivity by at most 2%, and a cell of half the size by at most 4% (or 5% for one very weak scatterer). On 28 impurities' places, about twice as many fresh starts of the same kinds found nothing lower by more than about 0.01 eV, but other kinds of start often did. The functionals' spread is no bound on the error. Where H, B, C, N, O, F, P, S, Cl or Ar stands for a host atom, it was also searched from farther off that site. That found a lower form or pair at about one site in five, as their records say. Other guests had that search only in a few roomy hosts. About 600 of the searched sites also had a wider search in VASP, which led to a still lower form or pair at about 4% of them, so some of the rest probably have one too.", "lab check": "This method passed its lab check on elemental metals. The main method differed from the measured residual resistivities of 67 solutes and vacancies, in 12 elemental metals, by 30% on average, where our limit for passing is 35%. The 6 vacancies were off by a factor of 1.6 on average (5 too high), and the 12 solutes in cobalt by a factor of 1.6 on average (11 too low). The worst was a magnetic solute, too low by a factor of 4.9 in r²SCAN, but within a quarter in three other functionals. The main method differed from 6 less certain values, among them Ru's only two, by a factor of 2.3 on average. We found no measurement for Rh, Ir or a compound.", "host": {"formula": "Ir", "structure": "fcc", "space group": "Fm-3m (225)", "a, b and c in r²SCAN, Å": [3.846, 3.846, 3.846]}, "defects": [{"defect": "Ga on the Ir site", "the added resistivity in the dilute limit, in µΩ·cm per at.%, as a mean over directions": {"r²SCAN": 3.94, "PBEsol": 3.91, "RPBE": 3.94, "LAK": 4.03}, "the methods' range, as % of their mean": 3, "that resistivity from the small cell, in r²SCAN": {"relaxed": 3.97, "with the host's atoms left on their sites": 3.95, "relaxed, with spin–orbit coupling": 4.55}, "the relaxed defect, in r²SCAN": {"nearest atoms' distances from it, Å (and those of their sites in the perfect crystal)": ["12 Ir at 2.72 (2.72)"], "largest move of a host atom, Å": 0.01, "swelling of the crystal at a fixed number of sites, Å³, from the stress": -0.1, "Bader charge, e": 0.94}, "search": {"starts": 1}}], "series": ["The resistivity of Ga in place of an atom in conductors for wiring", "The resistivity of foreign atoms on the Ir site of Ir"], "structures, in r²SCAN": {"crystal": {"primitive vectors, Å": [[0.0, 1.9228, 1.9228], [1.9228, 0.0, 1.9228], [1.9228, 1.9228, 0.0]], "atoms, Å": ["Ir 0 0 0"], "supercell, in primitive vectors": [[6, 0, 0], [0, 6, 0], [0, 0, 6]]}, "Ga on the Ir site": {"place in the crystal, Å": [0.0, 0.0, 0.0], "nearest atoms, from there": ["Ga 0 0 0", "Ir 1.924 1.924 0", "Ir -1.924 -1.924 0", "Ir 1.924 0 1.924", "Ir 0 -1.924 1.924", "Ir -1.924 0 -1.924", "Ir 0 1.924 -1.924", "Ir 0 1.924 1.924", "Ir -1.924 0 1.924", "Ir -1.924 1.924 0", "Ir 0 -1.924 -1.924", "Ir 1.924 0 -1.924", "Ir 1.924 -1.924 0", "Ir 0 0 3.835", "Ir 0 3.835 0", "Ir -3.835 0 0", "Ir 3.835 0 0", "Ir 0 -3.835 0", "Ir 0 0 -3.835"]}}, "run_times": ["r²SCAN relaxation of the perfect crystal in our DFT code (1 atoms): 4 s on 8 vCPUs (AMD EPYC).", "r²SCAN relaxations from several starts, without symmetry, in our DFT code (64 atoms): 572 s on 16 vCPUs (AMD EPYC).", "r²SCAN search for lower electronic states in our DFT code (64 atoms): 340 s on 16 vCPUs (AMD EPYC).", "PBEsol stresses of the perfect crystal, for its volume, in our DFT code (1 atoms): 7 s on 8 vCPUs (AMD EPYC).", "PBEsol search for lower electronic states in our DFT code (64 atoms): 147 s on 16 vCPUs (AMD EPYC).", "RPBE stresses of the perfect crystal, for its volume, in our DFT code (1 atoms): 7 s on 8 vCPUs (AMD EPYC).", "RPBE search for lower electronic states in our DFT code (64 atoms): 164 s on 16 vCPUs (AMD EPYC).", "r²SCAN relaxation in our DFT code (216 atoms): 104 s on 16 vCPUs (AMD EPYC).", "r²SCAN residual resistivity in our DFT code, 3 runs (64 to 216 atoms): 40 to 457 s each on 16 vCPUs (AMD EPYC).", "PBEsol residual resistivity in our DFT code (216 atoms): 551 s on 16 vCPUs (Intel Xeon).", "RPBE residual resistivity in our DFT code (216 atoms): 298 s on 16 vCPUs (AMD EPYC).", "LAK stresses of the perfect crystal, for its volume, in our DFT code (1 atoms): 8 s on 8 vCPUs (AMD EPYC).", "LAK residual resistivity in our DFT code (216 atoms): 357 s on 16 vCPUs (AMD EPYC).", "r²SCAN+SOC residual resistivity in our DFT code (64 atoms): 358 s on 16 vCPUs (AMD EPYC).", "r²SCAN single point on the perfect supercell in our DFT code, 2 runs (64 to 216 atoms): 8 to 52 s each on 16 vCPUs (AMD EPYC).", "PBEsol single point on the perfect supercell in our DFT code (216 atoms): 41 s on 16 vCPUs (AMD EPYC).", "RPBE single point on the perfect supercell in our DFT code (216 atoms): 55 s on 16 vCPUs (AMD EPYC).", "r²SCAN stresses of the perfect crystal, for its volume, in our DFT code (1 atoms): 6 s on 8 vCPUs (AMD EPYC)."]}